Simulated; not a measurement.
{"formula": "Ba3SrSi2", "space_group": "Pmc2_1", "property": "spin–orbit splittings at the band edges", "method": {"name": "r²SCAN with spin–orbit coupling", "program": "dft", "known_error": "In our tests on 11 semiconductors with no atom heavier than tellurium, r²SCAN's split-off energies were typically 5% under the measured ones (in Carrier and Wei, arXiv:cond-mat/0403409), while its gaps are usually too narrow, and its spin splittings have had only one test against measurement (Sakano et al., arXiv:1205.3005)."}, "notes": ["The bands, and so the gap, were made self-consistent with spin–orbit coupling, with no atom moved."], "caution": "The crystal's structure or ground state is in some doubt; see the notes after the results.", "structure": {"cell": {"a": 5.372, "b": 10.114, "c": 8.278}, "sites": [["Ba", "2a", 0, 0.0798, 0], ["Ba", "2a", 0, 0.3345, 0.3673], ["Ba", "2b", 0.5, 0.1685, 0.6642], ["Sr", "2b", 0.5, 0.4166, 0.0308], ["Si", "2a", 0, 0.3514, 0.7741], ["Si", "2b", 0.5, 0.1528, 0.2586]], "relaxed_in": "r²SCAN", "starting_structure": "a calculated one from the Alexandria database"}, "values": {"r²SCAN_gap_without_the_coupling_eV": 0.41, "r²SCAN_gap_with_the_coupling_eV": 0.42, "valence_top_at": "Γ", "conduction_bottom_at": "Γ", "valence_spin_splitting_meV": 0, "valence_spin_splitting_coefficient_α_eV_Å": "under 0.05", "conduction_spin_splitting_meV": 0, "conduction_spin_splitting_coefficient_α_eV_Å": "under 0.05"}, "ground_state": {"method": "r²SCAN", "program": "dft", "energy_above_hull_meV_per_atom": 34, "magnetic_order": "none"}, "notes_on_the_results": {"notes": ["Without the coupling, neither edge is a threefold level that lies clear of the other bands, so no split-off energy is given.", "Spins at the valence edge: the band's two branches lie within 1 meV of each other. Near Γ they have no splitting that is linear in k, or one with a coefficient under 0.05 eV Å. The fit gives about 0.040, which is too small to be resolved here.", "Spins at the conduction edge: the band's two branches lie within 1 meV of each other. Near Γ they have no splitting that is linear in k, or one with a coefficient under 0.05 eV Å. The fit gives about 0.049, which is too small to be resolved here.", "The remaining notes are on the crystal's structure and ground state.", "In r²SCAN, a gap as narrow as this crystal's is often half the real one, or less."]}, "run_times": {"this_property": ["r²SCAN+SOC single point with band energies (12 atoms, 32 k-points, with a search for the band edges over many further k-points): 97 s on 16 vCPUs (AMD EPYC)."]}}